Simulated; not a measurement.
{"film": "amorphous La₂Si₂O₇", "gas": "He", "method": "Plane-wave PAW DFT in VASP 6.6.1, at Γ, in fixed periodic cells with one neutral molecule or atom of the gas. The learned potential PET-MAD-S 1.6, with D3, proposed the sites and paths, and chose the optimiser's steps. Any structure here was then relaxed on r²SCAN+rVV10's own forces, with a cutoff of 400 eV and VASP's standard PAW datasets for most non-metals. Those settings also gave the vibrations, and leave multiple bonds such as N₂'s about 1% too long. Energies are single points at those structures, with more accurate datasets and a cutoff of 600 eV, in r²SCAN+rVV10, rev-vdW-DF2, PBE0-D3(BJ) and r²SCAN. The last lacks long-range dispersion, and any of them may prefer another site or path than the first's. Spin is assumed to be absent. Energies have no zero-point or thermal term, unless they say so.", "cells": "The film is modelled by 6 periodic cells, with no surface, which were chosen from 8 for a low energy, a wide gap and few dangling bonds. First the learned potential PET-MAD-S 1.6 quenched them from the melt at a median of about 70 K/ps, with springs to keep hot anions from pairing. r²SCAN, in an earlier build of our DFT code, then aged each by keeping whichever of over 100 local disturbances lowered it, and r²SCAN+rVV10 relaxed it to zero stress. This case tried 5 of them, with their atoms relaxed again in VASP.", "check_against_measurements": "This case has no verdict of its own. r²SCAN+rVV10's medians, with zero-point energy, were compared with measurements by marks that were set beforehand. Plain, melt-quenched amorphous SiO₂ passes, against silica glass. For He, Ne, H₂, O₂, Ar and N₂ the barriers to diffusion are off by 0.11 eV (14%) on average, and the permeabilities, at 200 to 1,000 °C, by a factor of 5. With Kr too, the permeabilities' activation energies are off by 0.16 eV (19%). Ar's barriers are too high, and O₂'s and N₂'s too low. SiO₂ of ordinary density that was built by bond switching is too open: its permeabilities are about 30 times too high, and their activation energies just miss their mark of 25%. A looser set of four barriers to diffusion, whose real films may differ from these cells, is off by 44%, and misses its mark of 35%. He's in amorphous ZrSiO₄ is within 1%, and water's is too low by under 10% in SiO₂ and by about a quarter in porous SiCOH, but H₂'s in hydrogenated carbon is six times too high. Against membranes that probably have pores or defects, with no mark, the activation energies of He and H₂ in SiC:H are six to eight times too high, and in the most methylated SiCOH, He's is about 20% too high and CO₂'s a third of the measured one. So a deposited film may pass a gas far more easily than these cells do.", "known_errors": "These are of the barrier to permeation in r²SCAN+rVV10, with percentages of the values' mean size. A case's cells scatter by 0.42 eV (37%) on average, as a standard deviation, so a median of five is itself rough. In cells of 22 films, nearly all of light elements, eight k-points or single points in a second code (our DFT code) each moved it by under 0.01 eV (under 1%) on average. Relaxing at the final settings moved it by 0.02 eV (1%), mostly through one cell that fell by a fifth. In the learned potential, eight copies of the cell with one molecule lowered it by 0.04 eV (3%) on average, and by up to 0.12 eV, in the 20 that converged. A harder search from another seed gave the same value, to 0.03 eV, in 24 of 28 cells, a lower one in two, a higher one in one, and no path in one. ", "film_alone": {"atoms_in_a_cell": {"La": 20, "O": 70, "Si": 20}, "density_g_per_cm3": 4.71, "median_gap_at_Γ_eV": {"r²SCAN+rVV10": 4.51, "rev-vdW-DF2": 3.98, "PBE0-D3(BJ)": 6.59, "r²SCAN": 4.6}}, "definitions": "A cell's path is the lowest that was found on which the gas can go on without end, in any one direction, through the periodic film. A window is a narrow place between two voids, and a top is a maximum of the energy along a path. The barrier to permeation is the highest top's energy minus the free gas's, and is negative where the whole path lies below that. The barrier to diffusion is that top's energy minus the cell's lowest site's, for a gas that has come to equilibrium among the sites. The gas has to stay whole, with no new covalent bond, though it may bind to a metal's ion, and H₂O, NH₃, HF and H₂ to any cation. Nothing here includes pinholes, cracks, grain boundaries, pores wider than a cell or transport after a reaction, any of which can carry far more in a real film. The potential searched the windows, dropping any hop in which the gas reacts, and it alone shows that a path joins up. DFT converged those of its tops that could be the highest, and their rivals, and then relaxed to both sides of the highest. A ring is a loop of the film's bonds at that top. The gas is followed in straight lines from the top to the minima on both sides, and may cross the smallest ring well before or after the top, which counts only if that ring is still whole. A larger ring is also named if one was found around the gas at the top. A top's lowest vibration is taken for the one along the path, and is left out. The gas's vibrations are harmonic, with the film held. One whose force constant is negative or under 0.05 eV/Å² is listed as soft, and is raised to that wherever it's used. The film's strain energy is that of its atoms as they stand, with the gas taken away, minus the relaxed film's. Two of the film's atoms count as bonded up to 0.33 Å beyond their covalent radii's sum, but not a metal to a metal, Si or Ge, nor two cations that only share an edge. A bond is listed as broken or made only if their distance also changes by more than 0.5 Å.", "cells_with_a_value": 5, "median_barrier_to_permeation_eV": {"r²SCAN+rVV10": 0.91, "rev-vdW-DF2": 0.99, "PBE0-D3(BJ)": 0.96, "r²SCAN": 0.96}, "methods_with_dispersion_agree_on_that": {"on_the_sign": true, "spread_eV": 0.08, "as_a_percent_of_r²SCAN+rVV10's": 9}, "median_barrier_to_diffusion_eV": {"r²SCAN+rVV10": 0.92, "rev-vdW-DF2": 0.92, "PBE0-D3(BJ)": 0.93, "r²SCAN": 0.92}, "r²SCAN+rVV10's_medians_with_the_gas's_zero-point_energy_eV": {"permeation": 0.97, "diffusion": 0.95}, "rough_permeability": {"about": "By transition-state theory at each cell's highest top alone: (kT/h) × (q_top/q_gas) × exp(−E/kT) × L²/(3V) ÷ RT. E is the barrier to permeation with no zero-point energy, L the path's repeat and V the cell's volume. q_top is the partition function of the gas's vibrations there, less the lowest, and q_gas the free ideal gas's in a unit volume, both from the bottoms of their wells. Every method takes r²SCAN+rVV10's vibrations. For a dilute gas, the flux through a film is this times the difference in pressure, divided by the thickness. It leaves out other paths and tops, tunnelling, the film's own motion and any change in the film on heating. It's therefore uncertain by a power of ten at best, and by many where the barrier is high, the film is cold or the cells differ.", "median_log10_of_mol_per_m_s_Pa": {"25 °C": {"r²SCAN+rVV10": -29.1, "rev-vdW-DF2": -30.4, "PBE0-D3(BJ)": -30.1, "r²SCAN": -30.2}, "200 °C": {"r²SCAN+rVV10": -23.2, "rev-vdW-DF2": -23.9, "PBE0-D3(BJ)": -23.8, "r²SCAN": -24.0}, "400 °C": {"r²SCAN+rVV10": -20.3, "rev-vdW-DF2": -20.7, "PBE0-D3(BJ)": -20.6, "r²SCAN": -20.8}, "900 °C": {"r²SCAN+rVV10": -17.3, "rev-vdW-DF2": -17.5, "PBE0-D3(BJ)": -17.3, "r²SCAN": -17.6}}, "r²SCAN+rVV10's_in_each_cell": {"25 °C": [-30.1, -23.7, -29.0, -32.7, -29.1], "200 °C": [-23.8, -19.8, -23.2, -25.5, -23.1], "400 °C": [-20.6, -17.9, -20.3, -21.9, -20.1], "900 °C": [-17.3, -15.9, -17.3, -18.2, -17.1]}}, "by_cell": {"cell 1": {"search": "The potential tried 74 windows and relaxed 46 hops among 33 sites, in 20,812 force calls. The path repeats after 19.9 Å. DFT was run at 4 of its 10 tops, and at 7 of rival paths.", "highest_top": {"energy_above_the_free_gas_eV": {"r²SCAN+rVV10": 0.97, "rev-vdW-DF2": 1.01, "PBE0-D3(BJ)": 0.97, "r²SCAN": 1.03}, "r²SCAN+rVV10": {"it_is": "a converged saddle", "zero-point_energy_above_the_free_gas's_eV": 0.07, "gas's_wavenumbers_per_cm": [460, 650], "nearest_contacts_Å": "He···O 2.24, He···O 2.29, He···O 2.29, He···La 2.35, He···O 2.39, He···Si 2.41", "gas's_Bader_charge": -0.04, "from_its_centre_to_the_untouched_film's_nearest_atom_Å": 1.91, "film's_largest_move_Å": "O 0.51", "film's_strain_energy_eV": 0.3, "film's_bonds_changed": "none", "film's_atoms_within_4_Å_of_that_centre": "O 2.02 -0.91 -0.38; O -0.48 1.74 -1.41; O 0.03 -2.10 0.93; La -1.96 1.20 0.52; O -0.60 0.09 2.32; Si 0.98 -2.16 -0.41; La 1.77 0.88 -1.94; Si 0.07 -1.40 2.41; O 0.09 -2.24 -1.72; O -3.20 -0.20 -1.01; O 2.08 2.77 -0.39; O 1.62 -1.17 2.94; La -1.97 0.71 -2.93; O 0.26 0.13 -3.64; O -1.19 3.56 0.95"}}, "barrier_to_diffusion_eV": {"r²SCAN+rVV10": 0.92, "rev-vdW-DF2": 0.92, "PBE0-D3(BJ)": 0.93, "r²SCAN": 0.92}, "the_step_across_that_top_in_r²SCAN+rVV10": {"gas's_move_Å": 3.7, "film's_largest_move_Å": 0.9, "smallest_ring_found_that_the_gas_passes_through": "La₂Si₂O₄", "top_above_the_minima_on_its_two_sides,_at_the_relaxations'_settings_eV": [0.83, 0.29]}}, "cell 2": {"search": "The potential tried 71 windows and relaxed 15 hops among 21 sites, in 6,027 force calls. The path repeats after 11.1 Å. DFT was run at 4 of its 5 tops, and at 0 of rival paths.", "highest_top": {"energy_above_the_free_gas_eV": {"r²SCAN+rVV10": 0.58, "rev-vdW-DF2": 0.64, "PBE0-D3(BJ)": 0.57, "r²SCAN": 0.63}, "r²SCAN+rVV10": {"it_is": "a converged saddle", "zero-point_energy_above_the_free_gas's_eV": 0.06, "gas's_wavenumbers_per_cm": [320, 590], "nearest_contacts_Å": "He···O 2.20, He···O 2.29, He···La 2.48, He···O 2.56, He···O 2.64, He···Si 2.77", "gas's_Bader_charge": -0.03, "from_its_centre_to_the_untouched_film's_nearest_atom_Å": 1.85, "film's_largest_move_Å": "O 0.35", "film's_strain_energy_eV": 0.17, "film's_bonds_changed": "none", "film's_atoms_within_4_Å_of_that_centre": "O 0.81 0.02 2.04; O -1.51 0.32 -1.69; La 0.56 -0.79 -2.28; O 2.20 -1.21 -0.48; O -1.98 0.38 1.70; Si -0.65 0.23 2.68; O 1.76 2.28 -0.50; La -0.64 2.71 -1.37; La 2.99 0.59 1.14; Si -3.03 -0.11 -1.40; O -2.01 2.75 0.55; Si -2.93 1.57 1.11; O -0.73 -2.85 -1.96; O 0.57 1.48 -3.18; O -3.07 -1.67 -0.95; O -0.99 -1.25 3.29; O -3.68 0.78 -0.14; Si 2.62 -2.75 -0.20; O 1.58 -3.51 0.72; La 1.15 -2.43 2.92; Si 1.70 3.56 0.52; O 1.93 2.88 1.99"}}, "barrier_to_diffusion_eV": {"r²SCAN+rVV10": 0.56, "rev-vdW-DF2": 0.59, "PBE0-D3(BJ)": 0.53, "r²SCAN": 0.55}, "the_step_across_that_top_in_r²SCAN+rVV10": {"gas's_move_Å": 2.9, "film's_largest_move_Å": 0.3, "smallest_ring_found_that_the_gas_passes_through": "La₃Si₂O₅", "top_above_the_minima_on_its_two_sides,_at_the_relaxations'_settings_eV": [0.56, 0.05]}}, "cell 3": {"search": "The potential tried 73 windows and relaxed 44 hops among 35 sites, in 19,907 force calls. The path repeats after 11.8 Å. DFT was run at 2 of its 4 tops, and at 3 of rival paths.", "highest_top": {"energy_above_the_free_gas_eV": {"r²SCAN+rVV10": 0.89, "rev-vdW-DF2": 0.95, "PBE0-D3(BJ)": 0.96, "r²SCAN": 0.96}, "r²SCAN+rVV10": {"it_is": "a converged saddle", "zero-point_energy_above_the_free_gas's_eV": 0.06, "gas's_wavenumbers_per_cm": [330, 670], "nearest_contacts_Å": "He···O 2.30, He···La 2.35, He···La 2.35, He···O 2.38, He···O 2.55, He···O 2.67", "gas's_Bader_charge": -0.03, "from_its_centre_to_the_untouched_film's_nearest_atom_Å": 1.54, "film's_largest_move_Å": "O 0.84", "film's_strain_energy_eV": 0.33, "film's_bonds_changed": {"broken": {"La–O": 1}, "made": {"La–O": 2}}, "film's_atoms_within_4_Å_of_that_centre": "O -0.32 -1.46 -1.75; La -0.64 2.26 -0.11; La 0.76 -2.19 0.41; O 1.16 1.63 1.29; O -1.60 0.98 1.72; O -0.82 1.15 -2.27; Si -1.34 -0.39 -2.45; O 2.25 2.35 -0.97; O 1.97 -0.86 2.64; O -1.62 -2.99 0.52; La 0.06 0.44 3.43; O -3.08 1.60 -0.24; Si 2.47 2.36 0.64; O -2.85 -0.77 -1.96; Si -3.16 1.00 1.29; O -0.67 -2.39 2.70; O -3.69 -0.51 1.12; O 1.81 -3.43 -0.93"}}, "barrier_to_diffusion_eV": {"r²SCAN+rVV10": 0.93, "rev-vdW-DF2": 0.99, "PBE0-D3(BJ)": 1.01, "r²SCAN": 0.95}, "the_step_across_that_top_in_r²SCAN+rVV10": {"gas's_move_Å": 4.9, "film's_largest_move_Å": 0.6, "smallest_ring_found_that_the_gas_passes_through": "La₃SiO₄", "top_above_the_minima_on_its_two_sides,_at_the_relaxations'_settings_eV": [0.95, 0.43]}}, "cell 4": {"search": "The potential tried 74 windows and relaxed 33 hops among 35 sites, in 17,467 force calls. The path repeats after 15.9 Å. DFT was run at 2 of its 6 tops, and at 4 of rival paths.", "highest_top": {"energy_above_the_free_gas_eV": {"r²SCAN+rVV10": 1.11, "rev-vdW-DF2": 1.2, "PBE0-D3(BJ)": 1.08, "r²SCAN": 1.16}, "r²SCAN+rVV10": {"it_is": "a converged saddle", "zero-point_energy_above_the_free_gas's_eV": 0.08, "gas's_wavenumbers_per_cm": [570, 680], "nearest_contacts_Å": "He···O 2.09, He···O 2.11, He···O 2.31, He···O 2.33, He···La 2.36, He···La 2.39", "gas's_Bader_charge": -0.04, "from_its_centre_to_the_untouched_film's_nearest_atom_Å": 1.87, "film's_largest_move_Å": "O 0.30", "film's_strain_energy_eV": 0.27, "film's_bonds_changed": "none", "film's_atoms_within_4_Å_of_that_centre": "O 1.65 1.17 0.52; O -0.51 -1.08 1.75; O 0.66 -0.93 -2.02; O -2.10 0.45 -0.90; La -1.14 -2.07 -0.12; La -0.07 1.61 -1.77; O -1.76 1.84 1.49; Si -2.75 1.17 0.41; Si 3.08 0.47 0.34; La 0.70 2.35 2.32; Si -0.42 -0.83 3.31; Si -0.23 -1.27 -3.32; O 3.37 -0.01 -1.19; O 0.93 -3.36 -0.78; O 3.29 -0.92 1.27; O -0.92 0.15 -3.68; O -1.51 -2.19 -2.72; O -0.04 0.66 3.80; O -3.71 0.02 1.12; O -1.79 3.32 -1.31"}}, "barrier_to_diffusion_eV": {"r²SCAN+rVV10": 1.11, "rev-vdW-DF2": 1.19, "PBE0-D3(BJ)": 1.1, "r²SCAN": 1.11}, "the_step_across_that_top_in_r²SCAN+rVV10": {"gas's_move_Å": 4.5, "film's_largest_move_Å": 0.7, "smallest_ring_found_that_the_gas_passes_through": "La₃SiO₄", "top_above_the_minima_on_its_two_sides,_at_the_relaxations'_settings_eV": [0.14, 0.94]}}, "cell 5": {"search": "The potential tried 74 windows and relaxed 53 hops among 39 sites, in 27,407 force calls. The path repeats after 16.4 Å. DFT was run at 1 of its 8 tops, and at 6 of rival paths.", "highest_top": {"energy_above_the_free_gas_eV": {"r²SCAN+rVV10": 0.91, "rev-vdW-DF2": 0.99, "PBE0-D3(BJ)": 0.81, "r²SCAN": 0.96}, "r²SCAN+rVV10": {"it_is": "a converged saddle", "zero-point_energy_above_the_free_gas's_eV": 0.06, "gas's_wavenumbers_per_cm": [310, 670], "nearest_contacts_Å": "He···O 2.08, He···O 2.13, He···O 2.35, He···La 2.60, He···La 2.66, He···O 2.71", "gas's_Bader_charge": -0.03, "from_its_centre_to_the_untouched_film's_nearest_atom_Å": 1.65, "film's_largest_move_Å": "O 0.67", "film's_strain_energy_eV": 0.32, "film's_bonds_changed": {"made": {"La–O": 1}}, "film's_atoms_within_4_Å_of_that_centre": "O 0.60 -1.71 1.02; O -0.06 1.54 -1.47; O -1.39 1.15 1.50; La -1.27 -0.58 -2.20; La 0.51 0.06 2.61; O 0.77 -1.81 -1.87; O 2.62 0.00 1.40; La 2.82 -0.97 -0.67; Si 1.09 1.47 -2.54; O 2.31 0.48 -2.31; La -1.71 2.89 -0.21; O -2.99 1.22 -1.33; Si -2.48 0.44 2.45; O -1.93 -2.70 -1.29; O -1.75 -0.92 3.00; Si 1.30 -2.94 1.69; O 0.83 2.47 2.72; O 0.78 3.76 0.23"}}, "barrier_to_diffusion_eV": {"r²SCAN+rVV10": 0.8, "rev-vdW-DF2": 0.83, "PBE0-D3(BJ)": 0.71, "r²SCAN": 0.78}, "the_step_across_that_top_in_r²SCAN+rVV10": {"gas's_move_Å": 5.1, "film's_largest_move_Å": 0.2, "smallest_ring_found_that_the_gas_passes_through": "La₄O₄", "top_above_the_minima_on_its_two_sides,_at_the_relaxations'_settings_eV": [0.71, 0.66]}}}, "run_times": ["r²SCAN+rVV10 relaxation and vibrations of the free gas, in VASP (1 atoms): 45 s on 16 vCPUs (AMD EPYC).", "single points in r²SCAN+rVV10, then rev-vdW-DF2, then r²SCAN, then PBE0-D3(BJ), in VASP, 16 runs (1 to 111 atoms): 185 to 9,899 s each on 16 vCPUs (AMD EPYC, Intel Xeon).", "r²SCAN+rVV10 relaxation of the film alone, in VASP, 9 runs (110 atoms): 386 to 2,572 s each on 16 vCPUs (AMD EPYC, Intel Xeon).", "the search for sites and paths with the learned potential PET-MAD-S 1.6, 5 runs (111 atoms): 1,077 to 5,127 s each on 16 vCPUs (AMD EPYC).", "r²SCAN+rVV10 relaxation of the gas at a site, in VASP, 20 runs (111 atoms): 386 to 8,248 s each on 16 vCPUs (AMD EPYC, Intel Xeon).", "r²SCAN+rVV10 search for the saddle at a top, in VASP, 32 runs (111 atoms): 675 to 16,836 s each on 16 vCPUs (AMD EPYC, Intel Xeon).", "r²SCAN+rVV10 relaxations from both sides of the highest top, in VASP, 5 runs (111 atoms): 2,668 to 4,360 s each on 16 vCPUs (AMD EPYC, Intel Xeon).", "single points in r²SCAN+rVV10, in VASP, 10 runs (110 atoms): 657 to 1,810 s each on 16 vCPUs (AMD EPYC, Intel Xeon).", "r²SCAN+rVV10 vibrations of the gas in the held film, in VASP, 10 runs (111 atoms): 620 to 4,368 s each on 16 vCPUs (AMD EPYC).", "a search for the saddle at a top, in VASP, with no result as it passed its time limit: 28,804 s on 16 vCPUs (Intel Xeon).", "r²SCAN+rVV10 search for the saddle at a top, in VASP (111 atoms): 5,445 s on 32 vCPUs (AMD EPYC)."]}